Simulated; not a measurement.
{"title": "Selective deposition: the packing of a layer of pyridine on bare Cu(111)", "series": [{"series": "Selective deposition: a layer of pyridine on each surface", "what_changes": "the surface"}, {"series": "Selective deposition: a layer of each inhibitor on bare Cu(111)", "what_changes": "the inhibitor"}], "layer": "a layer of C₅H₄N from pyridine, held by N–Cu and C–Cu bonds", "equation": "pyridine → C₅H₄N* + ½ H₂", "notation": "A star marks what is bound to the surface.", "method": {"slab": "The slab was cut from the bulk crystal, with 4 atomic layers. The lowest 2 are held at the bulk's places. Its pattern was then repeated in a wider cell. For this record DFT relaxed all but the 54 held atoms of the slab's 108 (Cu₁₀₈), in a periodic cell of 13.08 by 13.08 Å at 120° (1.48 nm²) that is 25 Å high.", "dft": "Plane-wave PAW DFT, with a cutoff of 510 eV (around which the plane waves fade out), a 2×2 mesh of k-points shifted from Γ by 0.5 and 0.5 of a step, Gaussian smearing of 0.2 eV and a dipole correction. Each gas is one molecule in a box, at the same cutoff. Structures were converged on r²SCAN+rVV10's own forces, nearly always to 0.04 eV/Å, and to 0.1 unless a doubt says otherwise, by our optimiser, in which a learned potential only chooses the next point. Each energy is then a single point with a search for lower electronic states, magnetic ones included. The values in optB88-vdW, rev-vdW-DF2 and RPBE are such single points on r²SCAN+rVV10's structures, and not those methods' own minima or saddles. RPBE has no dispersion term, so can put a state that dispersion binds, as it does a large adsorbed molecule, far too high.", "form": "Its form is the product of a first reaction on the clean face: scission of one of its C–H bonds. The hydrogen that it leaves on the face is taken to go as H₂, with no barrier calculated. The fragment may well go on to lose more, which this layer leaves out.", "search": "Molecules were added one at a time, from 789 starts in all, which the potential PET-MAD (PET-MAD-S 1.6, learned from r²SCAN without spin), with D3(BJ) added, relaxed and ranked. The molecules could change their sites, and evenly spaced starts were tried too. The best were also annealed from 450 K with a second learned potential. At each listed coverage DFT took a few steps from the best few of each search, and relaxed the lowest. A lower packing may exist."}, "known_errors": ["This method's transition states missed our check against measurements: r²SCAN+rVV10 put 18 of 19, mostly of small molecules on silicon and metals, lower against the gas than experiments do, and was off by 0.38 eV on average (76% of their mean size, or 3.7 decades in a rate at 250 °C), and rev-vdW-DF2 by 0.30 eV (59%). A second check judged r²SCAN+rVV10's mean errors by pass marks that we fixed beforehand. Its measurements are mostly of small molecules, and its desorptions mostly of weakly bound ones, near 200 K. The 55 free-energy barriers to desorption from metals were 22% off, mostly too high, which passes, but is no better than guessing one value for all (rev-vdW-DF2 was 30% off, mostly too low, and misses). Without Au and Ag r²SCAN+rVV10's error is 32%, which would miss. The 31 on bare oxides and graphite were 18% off, which passes (rev-vdW-DF2 was 29% off, and misses). The 20 prefactors of desorption were 1.5 decades off, mostly too high, which only just passes, but is no better than guessing one value for all. The 16 free-energy barriers to a first reaction on metals were 26% off, mostly too low, which misses (rev-vdW-DF2 was 26% off, mostly too low, and misses). The 14 free-energy barriers to a layer's decomposition on metals were 51% off, mostly too high, which misses, and is no better than guessing one value for all (rev-vdW-DF2 was 50% off, and misses). The worst was four times too high, in a perfect layer that left its fragments no free site, and 3 more layers gave no value. The 10 chances that a precursor reacts at a collision were 4.2 decades off, too high in 8, which misses, and is no better than guessing one value for all (rev-vdW-DF2 was 4.0 decades off, too high in 8, and misses). About half of those references are our estimates from the dose that saturates a face, whereas the calculation is for its best site. The 12 chances that H₂ or CH₄ reacts at a collision with a metal were 1.6 decades off, too high in 12, which passes (rev-vdW-DF2 was 1.0 decades off, too high in 10, and passes). The 43 full layers' densities were 27% off, which misses. On metals the outcome was right for 42 of 43 molecules that react on heating, and 18 of 27 that leave whole, which misses. Another 5 of its slowest cases hadn't ended. No rate was checked for a precursor of Mo, Ru or Hf, on a native oxide, or for any precursor on a layer.", "Of 30 random early layers that were searched again, twice as hard and from another seed, 28 (nine on conductors) were compared in r²SCAN+rVV10, as the other two had since been given another form. The full layer's count changed in 10 (36%), by one molecule in seven and by two in three, so its density is rough. At the same coverage the mean energy of adding moved by 0.05 eV on average (4% of its mean size), either way. The first molecule's moved by over 0.1 eV in five, and by 0.69 eV (32%) at most.", "Every molecule takes one form, that of the first on the clean face, and counts only if it lies about as close to the face as that. Later reactions, such as further bonds to the face or cross-links, are left out, as are the barriers to adding each molecule. The cell holds a whole number of molecules, so the density comes in steps of 0.67 per nm². A real layer has disorder and gaps that so small a cell can't show.", "Energies are electronic ones, extrapolated to no smearing, with no zero-point, thermal or entropy terms and no spin–orbit coupling. They hold for this slab and coverage, and the slab's size wasn't varied for this case.", "These are calculated steps on ideal slabs, and no forecast of whether or where a film grows, even where the methods agree. A rule that we built on such steps called 22 of 50 published cases of selective deposition rightly (44%), where always saying “no selectivity” gets 25."], "coverages": {"about": "An energy of adding is the equation's, for each molecule that was added since the row before, and is negative where that is favourable. Heights are those of each molecule's top atom above the clean face's four highest heavy atoms. The hidden share and the widest opening (a circle's diameter) are of the molecules' van der Waals spheres, seen from straight above. The spacing is the mean distance to the nearest molecule's foot. Charges are Bader's, for each molecule's largest fragment. All but the energies are r²SCAN+rVV10's.", "in_order": [{"molecules": 0, "per_nm2": 0.0, "dipole_e_Å": 0.01, "work_function_eV": 4.94}, {"molecules": 1, "per_nm2": 0.7, "energy_of_adding_eV": {"r²SCAN+rVV10": -0.44, "rev-vdW-DF2": -0.2, "optB88-vdW": -0.22, "RPBE": 0.77}, "bonds_to_the_face": {"C–Cu": {"for_each_molecule": 2.0, "mean_Å": 2.08}, "N–Cu": {"for_each_molecule": 1.0, "mean_Å": 1.96}}, "heights_Å": [5.2], "spacing_Å": 13.1, "hidden_share": 0.14, "widest_opening_Å": 9.8, "charge_e": -0.35, "dipole_e_Å": 0.73, "work_function_eV": 4.07}, {"molecules": 2, "per_nm2": 1.3, "bonds_to_the_face": {"C–Cu": {"for_each_molecule": 2.0, "mean_Å": 2.07}, "N–Cu": {"for_each_molecule": 1.0, "mean_Å": 1.97}}, "heights_Å": [5.2, 5.2], "spacing_Å": 3.7, "hidden_share": 0.29, "widest_opening_Å": 6.9, "charge_e": -0.39, "dipole_e_Å": 1.2, "work_function_eV": 3.49}, {"molecules": 3, "per_nm2": 2.0, "bonds_to_the_face": {"C–Cu": {"for_each_molecule": 2.0, "mean_Å": 2.08}, "N–Cu": {"for_each_molecule": 1.0, "mean_Å": 1.97}}, "heights_Å": [5.2, 5.2, 5.2], "spacing_Å": 4.4, "hidden_share": 0.43, "widest_opening_Å": 5.8, "charge_e": -0.42, "dipole_e_Å": 1.57, "work_function_eV": 3.06}, {"molecules": 4, "per_nm2": 2.7, "bonds_to_the_face": {"C–Cu": {"for_each_molecule": 2.0, "mean_Å": 2.08}, "N–Cu": {"for_each_molecule": 1.0, "mean_Å": 1.98}}, "heights_Å": [5.2, 5.2, 5.2, 5.3], "spacing_Å": 4.3, "hidden_share": 0.58, "widest_opening_Å": 5.4, "charge_e": -0.44, "dipole_e_Å": 1.8, "work_function_eV": 2.77}, {"molecules": 5, "per_nm2": 3.4, "bonds_to_the_face": {"C–Cu": {"for_each_molecule": 2.0, "mean_Å": 2.08}, "N–Cu": {"for_each_molecule": 1.0, "mean_Å": 1.98}}, "heights_Å": [5.2, 5.2, 5.2, 5.2, 5.3], "spacing_Å": 4.4, "hidden_share": 0.72, "widest_opening_Å": 3.3, "charge_e": -0.46, "dipole_e_Å": 1.98, "work_function_eV": 2.53}, {"molecules": 6, "per_nm2": 4.0, "bonds_to_the_face": {"C–Cu": {"for_each_molecule": 1.7, "mean_Å": 2.05}, "N–Cu": {"for_each_molecule": 1.0, "mean_Å": 1.99}}, "heights_Å": [5.2, 5.2, 5.2, 5.3, 5.3, 5.3], "spacing_Å": 4.2, "hidden_share": 0.86, "widest_opening_Å": 2.3, "charge_e": -0.47, "dipole_e_Å": 2.09, "work_function_eV": 2.39}, {"molecules": 7, "per_nm2": 4.7, "is": "the full layer", "bonds_to_the_face": {"C–Cu": {"for_each_molecule": 1.7, "mean_Å": 2.06}, "N–Cu": {"for_each_molecule": 1.0, "mean_Å": 2.0}}, "heights_Å": [5.2, 5.2, 5.3, 5.3, 5.3, 5.3, 5.3], "spacing_Å": 3.7, "hidden_share": 0.95, "widest_opening_Å": 1.0, "charge_e": -0.48, "dipole_e_Å": 2.18, "work_function_eV": 2.27}, {"molecules": 8, "per_nm2": 5.4, "is": "one more than the full layer", "bonds_to_the_face": {"C–Cu": {"for_each_molecule": 1.9, "mean_Å": 2.07}, "N–Cu": {"for_each_molecule": 1.0, "mean_Å": 2.04}}, "heights_Å": [5.1, 5.2, 5.2, 5.3, 5.3, 5.4, 5.4, 5.5], "spacing_Å": 3.6, "hidden_share": 0.99, "widest_opening_Å": 0.4, "charge_e": -0.49, "dipole_e_Å": 2.22, "work_function_eV": 2.23}]}, "full_layer": {"criterion": "By our own criterion the layer is full once further molecules would each gain over 0.5 eV less than the first, on average. That is the least limit that we use.", "molecules": 7, "per_nm2": 4.7, "count_by_each_method_among_the_listed_coverages": {"r²SCAN+rVV10": 7, "rev-vdW-DF2": 7, "optB88-vdW": 7, "RPBE": 5}}, "values": [{"quantity": "the energy of adding the first molecule", "eV": {"r²SCAN+rVV10": -0.44, "rev-vdW-DF2": -0.2, "optB88-vdW": -0.22, "RPBE": 0.77}, "agreement": "The slab's 3 methods with dispersion agree on the sign, and span 0.24 eV, or 55% of r²SCAN+rVV10's value. RPBE, without dispersion, has the opposite sign to r²SCAN+rVV10."}, {"quantity": "the mean energy of adding a molecule, up to the full layer", "eV": {"r²SCAN+rVV10": -0.34, "rev-vdW-DF2": -0.08, "optB88-vdW": -0.15, "RPBE": 1.25}, "agreement": "The slab's 3 methods with dispersion agree on the sign, and span 0.26 eV, or 76% of r²SCAN+rVV10's value. RPBE, without dispersion, has the opposite sign to r²SCAN+rVV10."}], "notes": ["On a 3×3 mesh of k-points, r²SCAN+rVV10 moves the first molecule's energy by -0.01 eV (3%).", "On a 3×3 mesh of k-points, r²SCAN+rVV10 moves the full layer's mean energy by +0.00 eV (1%)."], "structure": {"about": "The full layer as r²SCAN+rVV10 relaxed it, in Å, without the hydrogens on carbon. The vacuum lies along +z.", "cell_in_the_plane": [[13.08, 0.0], [-6.54, 11.33]], "molecules": ["C 10.68 3.22 16.22; C 10.89 3.65 14.92; C 10.41 2.92 13.82; N 9.76 1.74 14.08; C 9.59 1.29 15.33; C 10.02 2.02 16.43", "C 8.48 7.06 16.23; C 8.47 7.59 14.95; C 8.06 6.82 13.85; N 7.68 5.52 14.08; C 7.74 4.99 15.30; C 8.12 5.72 16.41", "C 5.95 10.85 16.33; C 5.87 11.46 15.09; C 5.62 10.70 13.93; N 5.48 9.35 14.07; C 5.61 8.75 15.26; C 5.83 9.47 16.42", "C 3.66 5.84 16.17; C 3.56 6.29 14.86; C 4.06 5.53 13.79; N 4.59 4.29 14.07; C 4.65 3.84 15.33; C 4.22 4.59 16.41", "C -0.41 12.02 16.26; C -0.02 12.38 14.97; C -0.48 11.68 13.85; N -1.33 10.63 14.06; C -1.74 10.30 15.28; C -1.30 10.97 16.42", "C -0.51 7.30 16.43; C -1.15 7.02 15.23; C -0.65 7.51 14.01; N 0.47 8.29 14.06; C 1.09 8.58 15.21; C 0.64 8.09 16.43", "C 2.06 1.80 16.22; C 2.26 1.36 14.92; C 1.81 2.11 13.82; N 1.19 3.31 14.08; C 1.02 3.76 15.32; C 1.42 3.02 16.43"], "atoms_of_the_face_that_they_are_bonded_to": "Cu -1.46 2.59 12.16; Cu 0.70 3.89 12.23; Cu 2.89 5.10 12.13; Cu 0.79 1.27 12.19; Cu 2.93 2.40 12.14; Cu 5.08 3.66 12.23; Cu 7.26 4.90 12.22; Cu 5.15 1.21 12.16; Cu 9.51 3.77 12.17; Cu -1.56 9.96 12.20; Cu 7.24 0.00 12.20; Cu 9.41 1.14 12.22; Cu -3.67 6.34 12.16; Cu -1.48 7.49 12.24; Cu 0.81 8.84 12.18; Cu 11.69 0.04 12.17; Cu 5.08 8.73 12.21; Cu 5.03 6.26 12.16; Cu 7.28 7.54 12.16"}, "notes_on_the_results": {"doubts": ["At 200 °C, with the inhibitor at 100 Pa and what it gives off at 0.1 Pa, this layer's free energy is about 0.8 eV a cell above that of a layer of 2 molecules, by r²SCAN+rVV10 and a lone molecule's thermal terms. So it would fill only with more of the inhibitor, or less of that gas."]}, "run_times": ["search for a layer's packing with the learned potential PET-MAD and D3(BJ), 9 runs (118 to 198 atoms): 331 to 1,244 s each on 32 vCPUs (AMD EPYC, Intel Xeon).", "r²SCAN+rVV10 relaxation, with the learned potential PET-MAD choosing the steps, 3 runs (108 to 168 atoms): 65 to 285 s each on 16 vCPUs (AMD EPYC).", "r²SCAN+rVV10 single point, with a search for lower electronic states, 11 runs (108 to 188 atoms): 774 to 1,916 s each on 16 vCPUs (AMD EPYC).", "anneals by molecular dynamics, and relaxations with a learned potential, and not DFT, 8 runs (118 to 188 atoms): 134 to 223 s each on one shared H100.", "r²SCAN+rVV10 start of a relaxation, with the learned potential PET-MAD choosing the steps, 39 runs (118 to 188 atoms): 129 to 580 s each on 16 vCPUs (AMD EPYC).", "r²SCAN+rVV10 relaxation of a molecule in the DFT code, with the learned potential PET-MAD choosing the steps, 2 runs (2 to 11 atoms): 13 to 25 s each on 8 vCPUs (AMD EPYC).", "r²SCAN+rVV10 single point of a molecule in the DFT code, with a search for lower electronic states, 2 runs (2 to 11 atoms): 14 to 45 s each on 8 vCPUs (AMD EPYC).", "search for a layer's weakest molecule with the learned potential PET-MAD and D3(BJ) (178 atoms): 72 s on 16 vCPUs (AMD EPYC).", "rev-vdW-DF2 single point, with a search for lower electronic states, 10 runs (108 to 188 atoms): 336 to 803 s each on 16 vCPUs (AMD EPYC).", "optB88-vdW single point, with a search for lower electronic states, 10 runs (108 to 188 atoms): 456 to 958 s each on 16 vCPUs (AMD EPYC).", "RPBE single point, with a search for lower electronic states, 10 runs (108 to 188 atoms): 483 to 787 s each on 16 vCPUs (AMD EPYC, Intel Xeon).", "rev-vdW-DF2 single point of a molecule in the DFT code, with a search for lower electronic states, 2 runs (2 to 11 atoms): 14 to 37 s each on 8 vCPUs (AMD EPYC).", "optB88-vdW single point of a molecule in the DFT code, with a search for lower electronic states, 2 runs (2 to 11 atoms): 14 to 38 s each on 8 vCPUs (AMD EPYC).", "RPBE single point of a molecule in the DFT code, with a search for lower electronic states, 2 runs (2 to 11 atoms): 7 to 21 s each on 8 vCPUs (AMD EPYC).", "r²SCAN+rVV10 single point, with a search for lower electronic states, 3 runs (108 to 178 atoms): 589 to 938 s each on 32 vCPUs (AMD EPYC)."]}